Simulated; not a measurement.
{"formula": "RbNa2Ag3Sb2", "space_group": "R-3m", "property": "spin–orbit splittings at the band edges", "method": {"name": "r²SCAN with spin–orbit coupling", "program": "dft", "known_error": "In our tests on 11 semiconductors with no atom heavier than tellurium, r²SCAN's split-off energies were typically 5% under the measured ones (in Carrier and Wei, arXiv:cond-mat/0403409), while its gaps are usually too narrow, and its spin splittings have had only one test against measurement (Sakano et al., arXiv:1205.3005)."}, "notes": ["The bands, and so the gap, were made self-consistent with spin–orbit coupling, with no atom moved.", "The crystal has an inversion, which with time reversal keeps every level twofold, so no band's spins are split.", "Coordinates of k are in the reciprocal axes of the conventional cell.", "The remaining notes are on the crystal's structure and ground state.", "Without spin–orbit coupling, a narrow gap in r²SCAN+rVV10 of a compound of Sb, Te, Hg or Tl can be too wide as well as too narrow.", "With spin–orbit coupling a gap in r²SCAN+rVV10 is usually too narrow, so it needn't be nearer the real one than the gap without."], "values": {"r²SCAN_gap_without_the_coupling_eV": 0.79, "r²SCAN_gap_with_the_coupling_eV": 0.64, "valence_top_at": "zone-boundary point k = (0, 0, 1.5)", "conduction_bottom_at": "zone-boundary point k = (0, 0, 1.5)", "valence_spin_splitting_meV": 0, "valence_spin_splitting_coefficient_α_eV_Å": 0, "conduction_spin_splitting_meV": 0, "conduction_spin_splitting_coefficient_α_eV_Å": 0}, "structure": {"cell": {"a": 5.804, "c": 22.419}, "sites": [["Rb", "3a", 0, 0, 0], ["Na", "6c", 0, 0, 0.4156], ["Ag", "9d", 0.5, 0, 0.5], ["Sb", "6c", 0, 0, 0.2623]], "relaxed_in": "r²SCAN+rVV10", "starting_structure": "a calculated one, made by putting other elements into a structure from the Materials Project or the Crystallography Open Database and relaxing it with the learned potential PET-OMat"}, "ground_state": {"method": "r²SCAN+rVV10", "program": "dft", "energy_above_hull_meV_per_atom": 0, "magnetic_order": "none"}, "notes_on_the_results": {"notes": ["Without the coupling, neither edge is a threefold level that lies clear of the other bands, so no split-off energy is given."]}, "run_times": {"this_property": ["r²SCAN single point, 2 runs (8 atoms): 8 s (49 k-points) and 8 s (196 k-points) on 4 vCPUs (Intel Xeon).", "r²SCAN single point with band energies, 2 runs (8 atoms, 108 k-points): 10 s (bands at 22 k-points) and 16 s (bands at 90 k-points) on 4 vCPUs (Intel Xeon).", "r²SCAN+SOC single point with band energies (8 atoms, 108 k-points, with a search for the band edges over many further k-points): 17 s on 16 vCPUs (Intel Xeon).", "Together these used 7.3 vCPU-minutes."]}}